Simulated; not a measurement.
{"formula": "Sc4Ni3Ir", "space_group": "Pmmm", "property": "plasma frequency and Fermi velocity", "method": {"name": "r²SCAN", "program": "The DFT code and BoltzTraP2 26.3.1", "known_error": "In our tests on 28 metals, its plasma frequencies missed the measured ones by 13% in the median and were mostly too high, most of all in the magnets Fe and FeSn, at 1.7 and 2.6 times the measured."}, "notes": ["BoltzTraP2 interpolated the bands from 276 irreducible k-points. The sums over the Fermi surface are at 300 K, without spin–orbit coupling. The plasma frequency is Drude's, unscreened. All electrons are taken to have one mean free path λ, which isn't calculated. Correlations that make electrons heavier are left out."], "structure": {"cell": {"a": 3.137, "b": 4.505, "c": 8.996}, "sites": [["Sc", "1a", 0, 0, 0], ["Sc", "1c", 0, 0, 0.5], ["Sc", "2r", 0, 0.5, 0.2464], ["Ni", "1f", 0.5, 0.5, 0], ["Ni", "2s", 0.5, 0, 0.2507], ["Ir", "1h", 0.5, 0.5, 0.5]], "relaxed_in": "r²SCAN", "starting_structure": "a calculated one from the Alexandria database"}, "values": {"plasma_frequency_eV": 5.49, "rms_fermi_velocity_1e5_m_per_s": 5.68, "resistivity_times_mean_free_path_1e-16_ohm_m2": 9.54, "lowest_plasma_frequency_eV": 4.94, "highest_plasma_frequency_eV": 5.89, "resistivity_times_mean_free_path_along_best_axis_1e-16_ohm_m2": 8.42, "resistivity_times_mean_free_path_along_worst_axis_1e-16_ohm_m2": 11.4}, "ground_state": {"method": "r²SCAN", "program": "dft", "energy_above_hull_meV_per_atom": 9, "magnetic_order": "none"}, "notes_on_the_results": {"notes": ["The plasma frequency is 5.89 eV along b, 5.61 along c and 4.94 along a, with a root mean square of 5.49. On their own k-mesh, these sums have 0.57 states per eV and atom at the Fermi level.", "The resistivity times λ is 8.42 × 10⁻¹⁶ Ω m² along b, 9.26 along c and 11.4 along a, with a harmonic mean of 9.54."]}, "run_times": {"this_property": ["r²SCAN single point with band energies (8 atoms, 324 k-points, bands at 115 k-points): 22 s on 4 vCPUs (AMD EPYC).", "r²SCAN single point with band energies, 2 runs (8 atoms, 324 k-points): 10 s (bands at 276 k-points) and 11 s (bands at 320 k-points) on 16 vCPUs (AMD EPYC).", "BoltzTraP2, band interpolation and Boltzmann transport, 2 runs (8 atoms): 6 s (7 bands, 276 irreducible k-points) and 7 s (6 bands, 115 irreducible k-points) on 4 vCPUs (AMD EPYC).", "Together these used 7.9 vCPU-minutes."]}}